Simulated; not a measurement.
{"material": "amorphous Si₅₁B₂₅Zr₂₄ oxynitride with 24% N", "family": "silicate glasses and oxynitrides", "design": {"base": "Si", "second": "B", "second_percent": 25, "third": "Zr", "third_percent": 24, "fourth": null, "fourth_percent": 0, "nitrogen": 24}, "nominal_atomic_percent": {"B": 9.35, "N": 15.03, "O": 47.58, "Si": 19.07, "Zr": 8.97}, "method": "One cell of this glass, which learned potentials quenched from the melt and DFT then relaxed. One cell's values scatter about the glass's. Springs kept the hot anions from pairing. So fast a quench leaves more disorder than a real glass has, and the composition may really crystallise or unmix. VASP then calculated the cells in r²SCAN+rVV10 at one k-point, without spin. A cell counts as relaxed if no force is over 0.15 eV/Å. A learned potential proposes how the ions follow a strain or a field, and directions in which it slides are pinned. That can leave one cell's modulus a fifth too high. The moduli are Voigt's averages, an upper bound. Neighbours are counted within 1.32 times the cation's usual distance to its three nearest anions, and their means are over the cations. The mean bond length averages each kind of bond's median. The formation energy is from the elements' crystals and molecules, whose runs had their own cutoff and k-meshes, with no correction. The electrons' responses are plain r²SCAN's. The spectrum is of independent electrons on a finer mesh, with the empty bands raised by HSE06's shift. Tauc's line is fitted where α is 30,000 to 200,000 per cm, and no gap is given where it ends well below the cells' lowest transitions. The index is at 633 nm, from ε∞ in a finite field, with that spectrum's dispersion.", "check_against_measurements": {"summary": "Against measurements on dense films and bulk glasses of oxides and oxynitrides, this method's mean error, and its root-mean-square error in a change, were: density 1% low and 5% (45 cases); Young's modulus 18% low and 21% (29 cases); index 1% high and 3% (34 cases); dielectric constant κ 3% low and 37% (76 cases); Tauc gap 13% low and 23% (31 cases, and 1 with no value). Over amorphous materials of all sorts, they were 1% high and 2% for 50 bond lengths, and 1% high and 13% for 53 coordination numbers. No formation energy or thermal conductivity was compared.", "properties": {"density": {"bar": "met", "least_change_taken_as_resolved": "12%"}, "Young's modulus": {"bar": "missed, with an error in a change of 21% (23% among films), against a bar of 11% and 64% for predicting no change", "least_change_taken_as_resolved": "26%"}, "refractive index": {"bar": "missed, with an error in a change of 4.1% among films, against a bar of 3.5% and 19% for predicting no change", "least_change_taken_as_resolved": "7%"}, "dielectric constant κ": {"bar": "missed, with an error in a change of 37% (45% among films), against a bar of 15% and 90% for predicting no change", "least_change_taken_as_resolved": "57%"}, "Tauc gap": {"bar": "missed, with an error in a change of 23%, against a bar of 9% and 39% for predicting no change", "least_change_taken_as_resolved": "26%"}, "mean bond length": {"bar": "missed, with an error in a change of 2.7% among films, against a bar of 2% and 22% for predicting no change", "least_change_taken_as_resolved": "4%"}, "mean coordination number": {"bar": "missed, with an error in a change of 13% (15% among films), against a bar of 10% and 69% for predicting no change", "least_change_taken_as_resolved": "17%"}}}, "caution": "Some of these results are doubtful; see the notes after them.", "atoms_in_the_cell": {"B": 9, "N": 15, "O": 47, "Si": 19, "Zr": 9}, "density_g_per_cm3": 3.413, "youngs_modulus_gpa": 122.593, "mean_coordination": 4.324, "mean_bond_length_angstrom": 1.794, "formation_energy_ev_per_atom": -2.537, "static_dielectric_constant": 9.24, "refractive_index": 1.854, "tauc_gap_ev": 4.298, "bulk_modulus_gpa": 98.158, "shear_modulus_gpa": 47.449, "electronic_dielectric_constant": 3.346, "hse06_gap_between_levels_at_gamma_ev": 4.566, "failures": [], "structure_from_the_learned_potential": {"cubic_cell_side_angstrom": 10.611, "positions_angstrom": {"B": [[2.939, 1.919, 3.313], [1.763, 5.666, 0.255], [6.945, 1.395, 4.667], [1.581, 4.21, 3.049], [9.028, 2.626, 9.72], [6.091, 0.011, 6.45], [4.715, 8.158, 1.41], [8.897, 5.969, 4.83], [5.208, 0.071, 9.851]], "N": [[8.364, 4.769, 4.303], [1.997, 2.775, 2.598], [5.366, 6.899, 1.521], [4.655, 1.154, 0.088], [9.126, 9.105, 5.424], [8.86, 1.719, 8.814], [0.038, 4.428, 2.539], [8.04, 0.125, 2.066], [5.196, 4.234, 0.42], [9.05, 9.811, 9.167], [2.799, 5.771, 9.949], [3.699, 8.477, 6.736], [5.252, 9.522, 1.622], [10.239, 6.344, 5.218], [6.225, 9.184, 5.773]], "O": [[7.638, 8.521, 0.722], [5.93, 1.156, 5.528], [10.515, 0.666, 1.063], [10.282, 8.9, 2.0], [7.747, 5.373, 1.271], [7.832, 6.906, 5.133], [4.04, 1.306, 2.748], [10.331, 0.244, 3.717], [1.086, 2.15, 9.632], [7.105, 8.046, 8.792], [3.881, 4.047, 8.59], [5.021, 6.9, 4.729], [0.916, 6.626, 0.792], [6.676, 2.064, 3.502], [9.352, 3.436, 0.054], [4.752, 0.31, 7.185], [1.616, 4.309, 4.568], [8.184, 0.905, 4.915], [10.448, 5.187, 9.073], [10.147, 2.846, 4.809], [9.186, 7.1, 9.993], [2.582, 10.391, 1.31], [0.996, 9.267, 9.842], [5.91, 2.582, 8.917], [5.482, 6.1, 9.294], [0.751, 4.213, 6.882], [5.497, 3.87, 6.028], [5.908, 6.661, 6.868], [7.222, 0.236, 7.259], [2.624, 2.55, 7.261], [3.318, 7.951, 1.528], [1.018, 8.658, 6.048], [7.963, 5.671, 8.152], [2.496, 5.202, 2.574], [8.996, 2.558, 2.501], [2.179, 10.498, 7.9], [5.621, 4.934, 3.046], [2.111, 6.318, 6.266], [7.265, 8.604, 3.327], [6.953, 2.354, 0.864], [4.379, 9.689, 9.305], [1.192, 4.362, 0.272], [9.886, 7.433, 7.544], [10.566, 0.715, 6.383], [2.719, 1.672, 4.643], [6.567, 0.06, 9.701], [2.675, 7.813, 4.191]], "Si": [[2.401, 7.866, 5.77], [0.972, 5.315, 5.689], [9.503, 3.682, 3.611], [5.63, 2.605, 10.547], [4.095, 0.296, 1.482], [8.269, 8.499, 9.86], [9.434, 6.288, 8.555], [3.641, 9.861, 7.829], [7.607, 1.762, 2.198], [10.197, 7.918, 6.03], [5.162, 7.907, 6.05], [7.858, 0.332, 8.715], [7.587, 8.58, 4.906], [6.615, 6.599, 8.322], [4.319, 5.098, 9.799], [6.983, 9.378, 1.917], [6.111, 5.372, 1.476], [9.761, 10.411, 2.231], [9.593, 0.155, 5.181]], "Zr": [[6.346, 5.193, 4.889], [4.709, 2.555, 7.291], [1.233, 2.316, 5.745], [1.438, 8.772, 1.02], [0.387, 0.23, 8.884], [3.794, 6.531, 3.025], [1.742, 3.963, 8.76], [9.748, 5.383, 0.777], [0.588, 2.552, 1.182]]}}, "structure_relaxed_by_dft": {"cubic_cell_side_angstrom": 10.551, "positions_angstrom": {"B": [[2.968, 1.919, 3.32], [1.772, 5.62, 0.309], [6.885, 1.425, 4.657], [1.586, 4.171, 3.022], [8.98, 2.641, 9.655], [6.047, 0.004, 6.426], [4.677, 8.121, 1.341], [8.859, 5.932, 4.789], [5.168, 0.055, 9.798]], "N": [[8.319, 4.734, 4.27], [2.023, 2.74, 2.588], [5.327, 6.869, 1.457], [4.595, 1.153, 0.064], [9.066, 9.063, 5.384], [8.824, 1.725, 8.755], [0.055, 4.381, 2.54], [7.967, 0.12, 2.084], [5.168, 4.202, 0.402], [9.001, 9.768, 9.121], [2.779, 5.714, 9.904], [3.667, 8.425, 6.693], [5.206, 9.482, 1.595], [10.2, 6.318, 5.155], [6.182, 9.136, 5.743]], "O": [[7.578, 8.462, 0.708], [5.864, 1.169, 5.506], [10.436, 0.605, 1.044], [10.17, 8.802, 2.044], [7.704, 5.333, 1.278], [7.788, 6.86, 5.115], [4.076, 1.31, 2.754], [10.278, 0.256, 3.706], [1.073, 2.121, 9.611], [7.083, 8.01, 8.693], [3.882, 4.045, 8.504], [4.98, 6.876, 4.681], [0.91, 6.592, 0.814], [6.641, 2.124, 3.497], [9.298, 3.428, 0.063], [4.727, 0.282, 7.176], [1.646, 4.275, 4.536], [8.121, 0.924, 4.898], [10.413, 5.152, 9.029], [10.099, 2.808, 4.806], [9.133, 7.056, 9.931], [2.534, 10.37, 1.359], [0.991, 9.181, 9.801], [5.895, 2.552, 8.844], [5.462, 6.093, 9.252], [0.765, 4.205, 6.841], [5.452, 3.843, 5.982], [5.862, 6.599, 6.812], [7.186, 0.249, 7.213], [2.589, 2.508, 7.28], [3.283, 7.905, 1.465], [1.013, 8.646, 5.988], [7.929, 5.617, 8.086], [2.475, 5.174, 2.505], [8.968, 2.522, 2.484], [2.158, 10.432, 7.86], [5.551, 4.941, 3.019], [2.128, 6.301, 6.19], [7.191, 8.518, 3.299], [6.916, 2.327, 0.848], [4.342, 9.592, 9.277], [1.183, 4.321, 0.298], [9.854, 7.391, 7.493], [10.495, 0.708, 6.381], [2.768, 1.693, 4.661], [6.528, 0.043, 9.656], [2.648, 7.826, 4.108]], "Si": [[2.388, 7.854, 5.695], [0.987, 5.293, 5.635], [9.46, 3.644, 3.608], [5.593, 2.585, 10.469], [4.06, 0.311, 1.48], [8.222, 8.455, 9.793], [9.396, 6.245, 8.501], [3.608, 9.777, 7.804], [7.56, 1.761, 2.193], [10.144, 7.884, 5.975], [5.121, 7.86, 6.008], [7.813, 0.352, 8.669], [7.534, 8.525, 4.875], [6.59, 6.553, 8.257], [4.303, 5.076, 9.729], [6.92, 9.316, 1.902], [6.067, 5.346, 1.452], [9.678, 10.329, 2.241], [9.526, 0.173, 5.168]], "Zr": [[6.301, 5.167, 4.867], [4.677, 2.515, 7.23], [1.248, 2.293, 5.752], [1.401, 8.731, 1.053], [0.373, 0.229, 8.848], [3.771, 6.502, 2.979], [1.744, 3.949, 8.739], [9.71, 5.355, 0.803], [0.6, 2.499, 1.194]]}}, "notes_on_the_results": {"known_limit": "Over the 6 cells of amorphous Si₅₁B₂₅Zr₂₄ oxynitride with 24% N, 8 of the 55 B atoms have only two neighbours. The learned potential's fast quench often leaves such atoms, so boron's coordination here, and the properties that depend on it, needn't be a real glass's."}, "run_times": ["melt and quench on the learned potential PET-MAD-S 1.6 (with VASP's single points, to correct its pressure), 6 runs (96 to 99 atoms): 6,228 to 9,549 s each on 4 vCPUs (AMD EPYC).", "r²SCAN+rVV10 relaxation in VASP, 6 runs (96 to 99 atoms): 346 to 717 s each on 16 vCPUs (AMD EPYC).", "r²SCAN response to a field in VASP, 4 runs (96 to 99 atoms): 1,325 to 2,323 s each on 16 vCPUs (AMD EPYC).", "r²SCAN response to a field in VASP (again, by damped steps, as the Born charges had missed their sum rule), 2 runs (99 atoms): 1,783 to 3,508 s each on 16 vCPUs (AMD EPYC, Intel Xeon).", "r²SCAN+rVV10 force constants in VASP, 4 runs (96 to 99 atoms): 413 to 783 s each on 16 vCPUs (AMD EPYC).", "r²SCAN+rVV10 elastic constants in VASP, 6 runs (96 to 99 atoms): 579 to 1,729 s each on 16 vCPUs (AMD EPYC, Intel Xeon).", "HSE06 levels in VASP, 4 runs (96 to 99 atoms): 120 to 224 s each on 16 vCPUs (AMD EPYC, Intel Xeon).", "r²SCAN optical spectrum in VASP, 4 runs (96 to 99 atoms): 432 to 1,303 s each on 16 vCPUs (AMD EPYC)."]}